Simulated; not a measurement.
{"title": "A matched pair for the selective deposition of Mo: MoO₂Cl₂, with PhSH as the inhibitor, on TiN(100) and on Al₂O₃", "precursor": "MoO₂Cl₂ [dichlorodioxomolybdenum]", "inhibitor": "PhSH [benzenethiol]", "co-reactant": "H₂ [hydrogen]", "series": ["Selective deposition: MoO₂Cl₂ [dichlorodioxomolybdenum], after each inhibitor, on two surfaces. The first is bare TiN(100), and the second is amorphous Al₂O₃ with 7.2 OH per nm²"], "method": "Plane-wave PAW DFT, on periodic slabs. Learned potentials quenched any glass and proposed the poses and paths, and r²SCAN+rVV10 refined the lowest, so it gives the structures, bond lengths and charges. The other functionals' energies are single points on those structures, with hybrids only where the slab has a gap. A lower pose or path may exist, and only a few sorts of first reaction were searched. On a layer those were up to three sorts at what is left of the surface, and one attack on the inhibitor.", "known_errors": "Such calculations failed our test of whether they predict a measured selectivity. A kinetic rule, which we fixed beforehand, turned their energies into a call of growth on one surface, on the other, or with no selectivity. It was right for 22 of 50 published cases (44%), where always saying “no selectivity” is right for 25. Of the 25 selective cases it got 6 and had 3 backwards, and it called 9 of the other 25 selective. Where all the functionals agreed it was right for 19 of 38. On 24 further cases it got 11, as does that same guess. This tests the slabs, the energies and that rule together, and says nothing of any one energy's accuracy. The simpler comparisons of rates that are given here weren't tested themselves, and neither they nor the methods' agreement should be read as a forecast of whether or where a film grows. Each surface is one small, ideal patch, which is taken to stay as it is. A rate is that of the most reactive site that was found, however scarce, so a face with few such sites can seem as reactive as one with many. Steps, grain boundaries, dirt, later reactions, the precursor's decomposition in the gas and the growth of nuclei are left out, so a ratio of first steps' rates isn't a film's selectivity. This method's transition states missed our check against measurements: r²SCAN+rVV10 put 18 of 19, mostly of small molecules on silicon and metals, lower against the gas than experiments do, and was off by 0.38 eV on average (76% of their mean size, or 3.7 decades in a rate at 250 °C), and rev-vdW-DF2 by 0.30 eV (59%). A second check judged r²SCAN+rVV10's mean errors by pass marks that we fixed beforehand. Its measurements are mostly of small molecules, and its desorptions mostly of weakly bound ones, near 200 K. The 55 free-energy barriers to desorption from metals were 22% off, mostly too high, which passes, but is no better than guessing one value for all (rev-vdW-DF2 was 30% off, mostly too low, and misses). Without Au and Ag r²SCAN+rVV10's error is 32%, which would miss. The 31 on bare oxides and graphite were 18% off, which passes (rev-vdW-DF2 was 29% off, and misses). The 20 prefactors of desorption were 1.5 decades off, mostly too high, which only just passes, but is no better than guessing one value for all. The 16 free-energy barriers to a first reaction on metals were 26% off, mostly too low, which misses (rev-vdW-DF2 was 26% off, mostly too low, and misses). The 14 free-energy barriers to a layer's decomposition on metals were 51% off, mostly too high, which misses, and is no better than guessing one value for all (rev-vdW-DF2 was 50% off, and misses). The worst was four times too high, in a perfect layer that left its fragments no free site, and 3 more layers gave no value. The 10 chances that a precursor reacts at a collision were 4.2 decades off, too high in 8, which misses, and is no better than guessing one value for all (rev-vdW-DF2 was 4.0 decades off, too high in 8, and misses). About half of those references are our estimates from the dose that saturates a face, whereas the calculation is for its best site. The 12 chances that H₂ or CH₄ reacts at a collision with a metal were 1.6 decades off, too high in 12, which passes (rev-vdW-DF2 was 1.0 decades off, too high in 10, and passes). The 43 full layers' densities were 27% off, which misses. On metals the outcome was right for 42 of 43 molecules that react on heating, and 18 of 27 that leave whole, which misses. Another 5 of its slowest cases hadn't ended. No rate was checked for a precursor of Mo, Ru or Hf, on a native oxide, or for any precursor on a layer. The Al₂O₃ slab isn't in its lowest form. The values here count from the slab as it was prepared, unless they say otherwise.", "definitions": "Energies are electronic ones, in eV, with no zero-point term. A binding energy, a top and a reaction energy count from the surface and the molecule apart, and are negative where they lie lower. A reaction's top is its highest saddle, or what stands in for one, and its products may lie higher still. Its barrier is that top above the whole molecule's bound state, as it's given. No barrier was searched between that state and the gas or a path's start, so the desorption barrier is taken as the binding's size. A reaction's values are those of the site where its path was followed, and its product may lie lower at another. A table of the fastest reaction's rates takes each method's own fastest at each temperature. But on a layer each reaction's way in from the gas was followed too, and gives the top where it's the harder step. A layer's loss counts from the intact layer, with any co-reactant apart. It's that of one of the better-held molecules, so a weaker one may go sooner, and the last ones later. A method that has no value for it is given r²SCAN+rVV10's in the fates. Those and the uptakes are a freshly dosed layer's, before any co-reactant. A star marks what is bound to the surface, and ·H a molecule or ligand that has taken up a hydrogen.", "rates": {"about": "Rates are by transition-state theory, from each named method's energies on r²SCAN+rVV10's structures, with a value for each temperature. The spread is the range of the methods' logarithms. rev-vdW-DF2 and optB88-vdW are close kin, so their agreement shows little. Gases are ideal, with their translation, rigid rotation, symmetry number and spin. Calculated vibrations are r²SCAN+rVV10's harmonic ones, of the whole molecule and of the surface's light atoms that it engages. A small imaginary one counts as real, and any under 50 cm⁻¹ is raised to that. Vibrations from the clean face are r²SCAN+rVV10's harmonic ones for the same sort of state without the inhibitor, so they leave out any entropy that crowding takes. Estimated vibrations come from a rule of ours, which turns a gas's rigid motions into soft vibrations and is fitted to calculated ones, so their prefactors are only typical ones. On 919 calculated states, most of them outside that fit, it misses the free energy's thermal part by 12% on average (about 13-fold in a rate at 280 °C), and by far more with bulky ligands, so it's shifted to match a like calculated state where there is one. Every site is taken to cover 0.2 nm², to match the calculated one, to ignore its neighbours and to trap each molecule that strikes it while it's empty. Desorption follows from that by detailed balance. “At once” marks a constant over kT/h, about 10¹³ s⁻¹, where this theory fails and no spread is given. A reaction's rate is how fast an unreacted site is converted for good, if that were its only reaction. A product can fall back until its by-product leaves, or until a further step uses it up, which is assumed to take a second. Only the time that a site spends unreacted is counted, so a rate can exceed that step's. A layer's group that leaves as a molecule counts as lost only once it's in the gas. An H atom that splits off an arriving molecule on a metal is assumed not to return. The rate includes the wait for a molecule, so it can't exceed the collisions, and methods that all reach that limit may still differ on the barrier. Tunnelling, other conformers and a weakly bound molecule's free gliding are left out, so the spread isn't the whole error. These are single steps on an ideal face, and not rates of growth.", "celsius": [250, 400, 550], "pressures_Pa": {"inhibitor": 100, "co-reactant": 100}}, "surfaces": {"TiN(100)": {"is": "bare TiN(100)", "work_function_eV": {"r²SCAN+rVV10": 2.79}}, "Al₂O₃": {"is": "amorphous Al₂O₃ with 7.2 OH per nm²", "note": "This is one patch of 1.1 nm² of one glass, whose sites differ from each other and from other patches'.", "slab's_band_edges_from_the_vacuum_eV": {"r²SCAN+rVV10": {"highest_filled": -6.72, "lowest_empty": -2.14}, "HSE06-D3(BJ)": {"highest_filled": -7.6, "lowest_empty": -1.92}}}}, "precursor_on_the_clean_surfaces": {"TiN(100)": {"cell": "1.16 nm², 104 atoms before the gas, 3×3 k-points and 540 eV", "whole_molecule": {"held_by": "2 bonds between its O and the face's Ti, 1 bond between its Mo and the face's N and 2 bonds between its Cl and the face's Ti", "shortest_distances_Å": {"its O to the face's Ti": 1.91, "its Mo to the face's N": 2.03, "its Cl to the face's Ti": 2.45}, "its_most_stretched_bond": "Mo–Cl, by 13%", "bader_charge_of_the_bound_molecule_e": -1.6, "binding_energy_eV": {"r²SCAN+rVV10": -4.87, "rev-vdW-DF2": -4.16, "optB88-vdW": -4.36, "spread": "0.71 eV (15%)"}, "vibrations": "calculated", "desorption": {"log10_prefactor_per_second_at_400_C": 18.5, "log10_rate_constant_per_second": {"r²SCAN+rVV10": [-27.1, -16.9, -10.5], "rev-vdW-DF2": [-20.3, -11.6, -6.1], "optB88-vdW": [-22.2, -13.1, -7.4], "spread": [6.8, 5.3, 4.4]}}}, "fastest_reaction_by_r²SCAN+rVV10_at_400_C": {"equation": "MoO₂Cl₂ → MoO₂Cl* + Cl*", "doubts": ["Some of these results are doubtful; see the notes after them."], "sort": "scission of its Mo–Cl bond", "lengths_at_its_top_Å": {"Mo–Cl, parting": 4.0}, "bader_charge_of_the_gas's_atoms_at_its_end_e": -1.69, "reaction_energy_eV": {"r²SCAN+rVV10": -4.26, "rev-vdW-DF2": -3.53, "optB88-vdW": -3.77, "spread": "0.73 eV (17%)"}, "vibrations": "calculated", "log10_prefactor_per_second_at_400_C": 12.6, "notes_on_the_results": {"doubts": ["By r²SCAN+rVV10 at 400 °C its product mostly falls back, so its rate rests on the assumed further step, and would be higher if that is quicker."]}}}, "Al₂O₃": "It isn't given here."}, "inhibitor_on_the_clean_surfaces": {"TiN(100)": {"cell": "1.16 nm², 104 atoms before the gas, 3×3 k-points and 510 eV", "whole_molecule": {"held_by": "1 bond between its S and the face's Ti", "shortest_distances_Å": {"its S to the face's Ti": 2.71}, "bader_charge_of_the_bound_molecule_e": -0.1, "binding_energy_eV": {"r²SCAN+rVV10": -1.2, "rev-vdW-DF2": -1.03, "optB88-vdW": -1.18, "spread": "0.17 eV (14%)"}, "vibrations": "calculated", "desorption": {"log10_prefactor_per_second_at_400_C": 17.2, "log10_rate_constant_per_second": {"r²SCAN+rVV10": [6.8, 9.1, 10.6], "rev-vdW-DF2": [8.4, 10.4, 11.6], "optB88-vdW": [7.0, 9.3, 10.7], "spread": [1.6, 1.3, 1.0]}}}, "fastest_reaction_by_r²SCAN+rVV10_at_400_C": {"equation": "PhSH → SPh* + H*, by S–H scission, with the H going to the face's N", "doubts": ["Some of these results are doubtful; see the notes after them."], "sort": "scission of its S–H bond at the face's N", "lengths_at_its_top_Å": {"S–H, parting": 1.5}, "bader_charge_of_the_gas's_atoms_at_its_end_e": -0.32, "reaction_energy_eV": {"r²SCAN+rVV10": -1.52, "rev-vdW-DF2": -1.23, "optB88-vdW": -1.37, "spread": "0.29 eV (19%)"}, "vibrations": "calculated", "log10_prefactor_per_second_at_400_C": 12.5, "notes_on_the_results": {"doubts": ["By r²SCAN+rVV10 at 400 °C its H could return within a second, so its rate holds only if that H is carried off."]}}, "other_reactions": [{"equation": "PhSH → SPh* + H*, by S–H scission, on the face's metal atoms", "doubts": ["Some of these results are doubtful; see the notes after them."], "r²SCAN+rVV10": {"reaction_energy_eV": -2.08}, "notes_on_the_results": {"doubts": ["Its reaction energy is that of a lower form of the product, to which no way was calculated."]}}, {"equation": "PhSH → SH* + C₆H₅*", "r²SCAN+rVV10": {"reaction_energy_eV": -1.65}, "notes_on_the_results": {"doubts": ["At 400 °C its product mostly falls back."]}}]}, "Al₂O₃": {"cell": "1.11 nm², 111 atoms before the gas, 1×1 k-points and 540 eV", "whole_molecule": {"held_by": "1 bond between its S and the face's Al", "shortest_distances_Å": {"its S to the face's Al": 2.67}, "bader_charge_of_the_bound_molecule_e": 0.05, "binding_energy_eV": {"r²SCAN+rVV10": -1.07, "rev-vdW-DF2": -0.98, "optB88-vdW": -1.18, "HSE06-D3(BJ)": -1.21, "ωB97M-V": -1.13, "spread": "0.23 eV (21%)"}, "vibrations": "calculated", "desorption": {"log10_prefactor_per_second_at_400_C": 17.3, "log10_rate_constant_per_second": {"r²SCAN+rVV10": [8.4, 10.4, 11.6], "rev-vdW-DF2": [9.3, 11.1, 12.2], "optB88-vdW": [7.3, 9.6, 10.9], "HSE06-D3(BJ)": [7.0, 9.4, 10.8], "ωB97M-V": [7.8, 9.9, 11.2], "spread": [2.3, 1.7, 1.4]}}}, "fastest_reaction_by_r²SCAN+rVV10_at_400_C": {"equation": "OH* + PhSH → SPh* + H₂O", "sort": "condensation of its S–H with the face's O–H group", "lengths_at_its_top_Å": {"S–H, parting": 1.95, "H–O, forming": 1.04, "Al–S, forming": 2.94}, "reaction_energy_with_the_by_product_in_the_gas_eV": {"r²SCAN+rVV10": 0.01, "rev-vdW-DF2": 0.04, "optB88-vdW": -0.06, "HSE06-D3(BJ)": -0.23, "ωB97M-V": -0.07, "spread": "0.27 eV"}, "the_same_with_the_product_settled_to_a_lower_form_which_the_rates_do_not_use_eV": {"r²SCAN+rVV10": -0.12, "rev-vdW-DF2": -0.05, "optB88-vdW": -0.16, "HSE06-D3(BJ)": -0.39, "ωB97M-V": -0.22, "spread": "0.34 eV (283%)"}, "desorption_barrier_of_the_by_product_eV": {"r²SCAN+rVV10": 0.5, "rev-vdW-DF2": 0.39, "optB88-vdW": 0.44, "HSE06-D3(BJ)": 0.36, "ωB97M-V": 0.47, "spread": "0.14 eV (28%)"}, "vibrations": "calculated", "log10_prefactor_per_second_at_400_C": 11.1, "notes_on_the_results": {"doubts": ["A path with a saddle 0.54 eV lower was passed over, for its poorer product or its other stages."]}}, "other_reactions": [{"equation": "PhSH → SPh* + H*, by S–H scission", "r²SCAN+rVV10": {"reaction_energy_eV": -0.91}, "notes_on_the_results": {"doubts": ["At 400 °C its product mostly falls back."]}}]}}, "inhibitor_layers": {"TiN(100)": {"form": "a layer of C₆H₅S from PhSH, held by S–Ti bonds (PhSH → C₆H₅S* + ½ H₂)", "molecules_in_the_cell": 5, "molecules_per_nm2": 2.8, "height_Å": 4.6, "bonds_to_the_face": {"S–Ti": {"for_each_molecule": 1.2, "mean_Å": 2.53}}, "share_of_the_face_hidden_from_above": 0.94, "widest_opening_from_above_Å": 1.2, "widest_opening_with_one_missing_Å": 2.6, "energy_of_adding_the_first_eV": {"r²SCAN+rVV10": -2.12, "rev-vdW-DF2": -1.83, "optB88-vdW": -2.0, "spread": "0.29 eV (14%)"}, "loss_by_H₂": {"equation": "C₆H₅S* + H₂ → PhSH + H*", "doubts": ["Some of these results are doubtful; see the notes after them."], "note": "In r²SCAN+rVV10 its top is crossed far faster than this, and the rate is set by the escape of what leaves.", "reaction_energy_with_the_by_product_adsorbed_eV": {"r²SCAN+rVV10": 0.7, "rev-vdW-DF2": 0.7, "optB88-vdW": 0.73, "spread": "0.03 eV (4%)"}, "reaction_energy_with_the_by_product_in_the_gas_eV": {"r²SCAN+rVV10": 2.27, "rev-vdW-DF2": 2.08, "optB88-vdW": 2.34, "spread": "0.26 eV (11%)"}, "vibrations": "calculated", "log10_rate_per_molecule_per_second": {"r²SCAN+rVV10": [-12.4, -7.7], "rev-vdW-DF2": [-10.6, -6.3, -3.6], "optB88-vdW": [-13.1, -8.2, -5.1]}, "notes_on_the_results": {"doubts": ["The layer is crowded, in that its weakest molecule gains 0.7 eV less than a lone one in r²SCAN+rVV10. Any one molecule's loss can relieve that, so a fast loss may only thin the layer."]}}}, "Al₂O₃": {"form": "a layer of C₆H₅S from PhSH, held by S–Al bonds, in place of some of the face's OH (PhSH + OH* → C₆H₅S* + H₂O)", "molecules_in_the_cell": 3, "molecules_per_nm2": 2.7, "height_Å": 3.5, "bonds_to_the_face": {"S–Al": {"for_each_molecule": 1.0, "mean_Å": 2.28}}, "share_of_the_face_hidden_from_above": 0.85, "widest_opening_from_above_Å": 2.5, "widest_opening_with_one_missing_Å": 2.9, "face's_protons_left_in_the_cell": {"O–H": 5}, "energy_of_adding_the_first_eV": {"r²SCAN+rVV10": -0.19, "rev-vdW-DF2": -0.18, "optB88-vdW": -0.3, "HSE06-D3(BJ)": -0.48, "ωB97M-V": -0.27, "spread": "0.30 eV (158%)"}, "loss_by_heat": {"equation": "C₆H₅S* + H* → PhSH", "doubts": ["Some of these results are doubtful; see the notes after them."], "reaction_energy_with_the_by_product_in_the_gas_eV": {"r²SCAN+rVV10": 0.65, "rev-vdW-DF2": 0.52, "optB88-vdW": 0.67, "HSE06-D3(BJ)": 0.85, "ωB97M-V": 0.69, "spread": "0.33 eV (51%)"}, "vibrations": "calculated", "log10_rate_per_molecule_per_second": {"r²SCAN+rVV10": [10.6, 11.6, 12.0], "rev-vdW-DF2": [11.4, 12.0, 12.2], "optB88-vdW": [9.4, 11.1, 12.0], "HSE06-D3(BJ)": [9.7, 11.0, 11.5], "ωB97M-V": [9.8, 10.7, 11.2], "spread": [2.0, 1.3, 1.0]}, "notes_on_the_results": {"doubts": ["The layer is crowded, in that its weakest molecule gains 0.5 eV less than a lone one in r²SCAN+rVV10. Any one molecule's loss can relieve that, so a fast loss may only thin the layer."]}}, "loss_by_H₂": {"equation": "C₆H₅S* + H₂ → PhSH + H*", "doubts": ["Some of these results are doubtful; see the notes after them."], "reaction_energy_with_the_by_product_in_the_gas_eV": {"r²SCAN+rVV10": 1.75, "rev-vdW-DF2": 1.68, "optB88-vdW": 1.93, "HSE06-D3(BJ)": 1.9, "ωB97M-V": 1.83, "spread": "0.25 eV (14%)"}, "vibrations": "calculated", "log10_rate_per_molecule_per_second": {"r²SCAN+rVV10": [-8.9, -6.2, -4.5], "rev-vdW-DF2": [-9.5, -6.6, -4.8], "optB88-vdW": [-10.3, -7.0, -5.1], "HSE06-D3(BJ)": [-9.8, -6.2, -4.4], "ωB97M-V": [-10.5, -7.4, -5.5], "spread": [1.6, 1.2, 1.1]}, "notes_on_the_results": {"doubts": ["A stretch of its way has no located saddle, and a higher one may lie there.", "This is of H₂'s binding. One of the face's protons moved to, or well towards, another atom under the bound molecule. The binding includes that, and no barrier to it was searched for.", "The layer is crowded, in that its weakest molecule gains 0.5 eV less than a lone one in r²SCAN+rVV10. Any one molecule's loss can relieve that, so a fast loss may only thin the layer."]}}, "notes_on_the_results": {"doubts": ["At 200 °C, with the inhibitor at 100 Pa and what it gives off at 0.1 Pa, this layer's free energy is about 0.3 eV a cell above that of a layer of 2 molecules, by r²SCAN+rVV10 and a lone molecule's thermal terms. So it would fill only with more of the inhibitor, or less of that gas."]}}}, "precursor_on_a_full_layer": {"TiN(100)": {"cell": "1.78 nm², with 220 atoms in the slab and its layer, 2×2 k-points and a cutoff of 540 eV", "not_searched": ["No further reaction was searched, since in the learned potential the precursor reacts freely with the face itself."], "whole_molecule": {"held_by": "bonding of its O to the face's Ti and bonding of its Mo to an inhibitor's S", "shortest_distances_Å": {"its O to the face's Ti": 1.82, "its Mo to an inhibitor's S": 2.42}, "height_of_its_Mo_above_the_undisturbed_layer's_highest_heavy_atom_Å": -2.7, "bader_charge_of_the_bound_molecule_e": -0.91, "binding_energy_eV": {"rev-vdW-DF2": -1.07, "optB88-vdW": -1.36}, "vibrations": "estimated", "desorption": {"log10_prefactor_per_second_at_400_C": 19.1, "log10_rate_constant_per_second": {"rev-vdW-DF2": [9.4, 11.6, 13.0], "optB88-vdW": [6.7, 9.5, 11.2]}}}}, "Al₂O₃": {"note": "These take the layer as given, though r²SCAN+rVV10 doesn't show it to stay at 250 or 400 or 550 °C.", "cell": "1.11 nm², with 141 atoms in the slab and its layer, 1×1 k-points and a cutoff of 540 eV", "not_searched": ["The products of exchange of its Cl with the face's O–H didn't keep their bonds as DFT relaxed them."], "whole_molecule": {"held_by": "bonding of its Mo to an inhibitor's S", "shortest_distances_Å": {"its Mo to an inhibitor's S": 2.51}, "height_of_its_Mo_above_the_undisturbed_layer's_highest_heavy_atom_Å": -2.4, "bader_charge_of_the_bound_molecule_e": -0.31, "binding_energy_eV": {"r²SCAN+rVV10": -1.2, "rev-vdW-DF2": -1.02, "optB88-vdW": -1.25, "HSE06-D3(BJ)": -1.43, "spread": "0.41 eV (34%)"}, "vibrations": "estimated", "desorption": {"log10_prefactor_per_second_at_400_C": 17.3, "log10_rate_constant_per_second": {"r²SCAN+rVV10": [7.1, 9.4, 10.8], "rev-vdW-DF2": [8.9, 10.8, 11.9], "optB88-vdW": [6.6, 9.0, 10.5], "HSE06-D3(BJ)": [4.9, 7.7, 9.4], "spread": [4.0, 3.1, 2.5]}}}}}, "precursor_on_a_layer_with_one_molecule_missing": {"TiN(100)": {"cell": "1.78 nm², with 208 atoms in the slab and its layer, 2×2 k-points and a cutoff of 540 eV", "whole_molecule": {"held_by": "bonding of its O to the face's Ti, bonding of its Mo to the face's N, bonding of its Cl to the face's Ti and bonding of its Mo to an inhibitor's S", "shortest_distances_Å": {"its Mo to the face's N": 2.12, "its O to the face's Ti": 1.83}, "height_of_its_Mo_above_the_undisturbed_layer's_highest_heavy_atom_Å": -1.3, "bader_charge_of_the_bound_molecule_e": -1.38, "binding_energy_eV": {"r²SCAN+rVV10": -4.02, "rev-vdW-DF2": -3.54, "optB88-vdW": -3.72, "spread": "0.48 eV (12%)"}, "vibrations": "estimated", "desorption": {"log10_prefactor_per_second_at_400_C": 19.1, "log10_rate_constant_per_second": {"r²SCAN+rVV10": [-19.0, -10.5, -5.1], "rev-vdW-DF2": [-14.3, -6.8, -2.1], "optB88-vdW": [-16.0, -8.2, -3.2], "spread": [3.7, 3.0]}}}, "reactions": "No further reaction was searched, since in the learned potential the precursor reacts freely with the face itself. The products of scission of its Mo–Cl bond didn't keep their bonds as DFT relaxed them."}, "Al₂O₃": {"note": "These take the layer as given, though r²SCAN+rVV10 doesn't show it to stay at 250 or 400 or 550 °C.", "cell": "1.11 nm², with 131 atoms in the slab and its layer, 1×1 k-points and a cutoff of 540 eV", "whole_molecule": {"held_by": "bonding of its O to the face's Al and bonding of its Mo to an inhibitor's S", "shortest_distances_Å": {"its Mo to an inhibitor's S": 2.49, "its O to the face's Al": 1.89}, "height_of_its_Mo_above_the_undisturbed_layer's_highest_heavy_atom_Å": -0.9, "bader_charge_of_the_bound_molecule_e": -0.46, "binding_energy_eV": {"r²SCAN+rVV10": -1.34, "rev-vdW-DF2": -1.19, "optB88-vdW": -1.44, "HSE06-D3(BJ)": -1.43, "ωB97M-V": -1.27, "spread": "0.25 eV (19%)"}, "vibrations": "estimated", "desorption": {"log10_prefactor_per_second_at_400_C": 17.3, "log10_rate_constant_per_second": {"r²SCAN+rVV10": [5.8, 8.4], "rev-vdW-DF2": [7.2, 9.5, 10.9], "optB88-vdW": [4.8, 7.6, 9.4], "HSE06-D3(BJ)": [4.9, 7.7, 9.4], "ωB97M-V": [6.5, 8.9, 10.4]}}}, "other_reactions": [{"equation": "O–H* + MoO₂Cl₂ → O–MoO₂Cl* + HCl", "r²SCAN+rVV10": {"reaction_energy_with_the_by_product_in_the_gas_eV": -0.17}}]}}, "comparison": {"about": "These are calculated steps on ideal slabs, and no forecast of whether or where a film grows, even where the methods agree. A rule that we built on such steps called 22 of 50 published cases of selective deposition rightly (44%), where always saying “no selectivity” gets 25. What follows comes from the same states as the rates above. The precursor's uptake is how often an empty site gains it for at least a second. Where the bound molecule stays that long, every collision is assumed to count, less any that a calculated saddle before that state turns back. Otherwise it's the collisions times the chance of its likeliest reaction that leaves its central atom there. It has a range where a product can fall back or carry that atom off, or where the whole molecule, if it ignored its neighbours, would fill most sites but leaves within a second, as the further step that uses that state up takes a second or no time. Where r²SCAN+rVV10 has a by-product leave within that second, its calculated exit is the further step, and gives no range. By our own criterion the inhibitor stays where a lone molecule takes the layer's form within 100 s at 100 Pa, and then can't return to the gas within a second. A form that loses an H to a metal, or an acidic one to a bare metallic nitride's N or a metal's adsorbed O (whose hop to the metal is assumed), stays instead unless it's over 0.2 eV uphill in free energy, with that H adsorbed or gone as H₂ at 0.1 Pa, and always where we lack the H's energy. The layer is then taken to be complete, unless heat removes one of its molecules, or takes one over the top of a scission on a metal (other than a β hydrogen's), within a second, which may only thin it, and the precursor then has no rate. Nor has it where a form that wouldn't last crosses such a top, or loses one of two fragments other than H, sooner than it returns to the gas. Otherwise, where no form stays the surface is taken to be clean, though a few molecules may still break there, and where only another form does, whose layer wasn't calculated, the precursor has no rate. A layer is full by our own cut-off on what a further molecule gains, and a missing molecule's site is as it was before the inhibitor came. Further bonds, cross-links and reactions of a molecule's leftover ligands are left out, and only a few sorts of loss were searched. A form that has given off a by-product is assumed not to return, though on a hydroxylated oxide it might, by taking a neighbouring OH's proton.", "the_inhibitor's_fate": {"TiN(100)": {"note": "These leave out its decomposition, which has no calculated rate.", "r²SCAN+rVV10": ["stays unless it decomposes", "stays unless it decomposes", "stays unless it decomposes"], "rev-vdW-DF2": ["stays unless it decomposes", "stays unless it decomposes", "stays but may not fill its layer"], "optB88-vdW": ["stays unless it decomposes", "stays unless it decomposes", "stays unless it decomposes"]}, "Al₂O₃": {"r²SCAN+rVV10": ["thins or decomposes", "thins or decomposes", "thins or decomposes"], "rev-vdW-DF2": ["thins or decomposes", "thins or decomposes", "thins or decomposes"], "optB88-vdW": ["thins or decomposes", "thins or decomposes", "thins or decomposes"], "HSE06-D3(BJ)": ["thins or decomposes", "thins or decomposes", "thins or decomposes"], "ωB97M-V": ["thins or decomposes", "thins or decomposes", "thins or decomposes"]}}, "at_400_C": {"the inhibitor": "By r²SCAN+rVV10, on TiN(100) the inhibitor stays unless it decomposes, and on Al₂O₃ it thins or decomposes. On TiN(100) the layer's form lasts only if the H that it loses is carried off. On TiN(100) no rate is given for the layer's loss by heat. On Al₂O₃ heat removes a better-held molecule of the layer in about 10^-12 s (C₆H₅S* + H* → PhSH, +0.6 eV). What that leaves can differ from the calculated gap."}}, "run_times": {"about": "Measured hours of all the calculations that this pair draws on, most of which other records share. A card is a GPU.", "programs": ["dft", "dft", "PET-MAD-S 1.6.0", "dft-python", "simple-dftd3 1.7"], "r²SCAN+rVV10": {"core_hours": 1219.86}, "rev-vdW-DF2": {"core_hours": 120.66}, "optB88-vdW": {"core_hours": 166.66}, "HSE06-D3(BJ)": {"core_hours": 20.83, "card_hours": 0.1}, "ωB97M-V": {"core_hours": 20.54, "card_hours": 0.24}, "searches, and other runs": {"core_hours": 646.82, "card_hours": 0.27}}}